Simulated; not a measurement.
{"formula": "ZrTe5", "space_group": "Cmcm", "property": "Seebeck coefficient against doping and temperature", "of": {"carriers": "holes"}, "method": {"name": "Boltzmann equation at a constant relaxation time, on HSE06's bands with spin–orbit coupling, as our own script fitted them to its levels and r²SCAN's", "program": "The DFT code and BoltzTraP2 26.3.1", "known_error": "In our tests on five undoped semimetals at 300 K, it had the wrong sign in two, and missed the measured coefficients by 8 to 79 μV/K, while it gave another, Fe₂VAl, a false gap of about 1 eV. In later tests with the DFT code on ScAs and WSi₂, whose bands overlap by over 1 eV, it had the right signs, and missed their small coefficients by up to 7 μV/K. In our tests on 16 doped crystals with gaps under 1 eV in r²SCAN, it missed 66 measured coefficients by 20 μV/K in the median, and nine in ten by under 70."}, "notes": ["BoltzTraP2 interpolated the bands from 632 k-points that symmetry leaves distinct, and misses further points near the edges by about 6 meV.", "Each mass is that of one parabolic band with as many holes and the same conductivity or Seebeck coefficient. Those are of the holes alone, and count the undoped crystal's own among them.", "While one sign of carrier conducts, the coefficient depends on how the relaxation time changes with energy, and not on its length. The second set of values has scattering in proportion to the density of states, which in doped crystals missed measurements by more, nearly always falling short, and sometimes had the wrong sign.", "Doping only moves the Fermi level in the static crystal's bands, which is crude at 10²¹ per cm³. Phonon drag and polarons are left out, and whether the crystal can be so doped or so heated isn't calculated."], "caution": "Some of these results are doubtful; see the notes after them.", "structure": {"cell": {"a": 4.022, "b": 14.792, "c": 13.675}, "sites": [["Zr", "4c", 0, 0.1821, 0.25], ["Te", "4c", 0, 0.8324, 0.25], ["Te", "8f", 0, 0.2888, 0.0656], ["Te", "8f", 0, 0.4319, 0.6493]], "relaxed_in": "r²SCAN+rVV10", "starting_structure": "a calculated one from the Materials Project"}, "values": {"net_doping_per_cm3": [1e+18, 1e+19, 1e+20, 1e+21], "seebeck_coefficient_microvolt_per_K": {"300 K": [12, 154, 84, null], "600 K": [-71, 30, 142, null], "900 K": [-48, -18, 135, null]}, "seebeck_coefficient_with_scattering_by_density_of_states_microvolt_per_K": {"300 K": [88, 51, 50, null], "600 K": [31, 56, 77, null], "900 K": [48, 56, 88, null]}, "seebeck_coefficient_by_axis_microvolt_per_K": {"a": {"300 K": [20, 147, 86, null], "600 K": [-57, 40, 144, null], "900 K": [-23, 5, 139, null]}, "b": {"300 K": [99, 91, 71, null], "600 K": [-180, -89, 97, null], "900 K": [-219, -198, 26, null]}, "c": {"300 K": [-12, 175, 78, null], "600 K": [-97, 12, 139, null], "900 K": [-90, -58, 129, null]}}, "conductivity_over_relaxation_time_1e18_per_ohm_m_s": {"300 K": [0.68, 2.1, 16, null], "600 K": [4.3, 4.4, 17, null], "900 K": [12, 12, 19, null]}, "conductivity_over_relaxation_time_by_axis_1e18_per_ohm_m_s": {"a": {"300 K": [1.5, 4.5, 32, null], "600 K": [8.6, 8.8, 34, null], "900 K": [22, 22, 38, null]}, "b": {"300 K": [0.023, 0.073, 0.21, null], "600 K": [0.11, 0.1, 0.22, null], "900 K": [0.3, 0.28, 0.26, null]}, "c": {"300 K": [0.56, 1.8, 15, null], "600 K": [4.2, 4.2, 16, null], "900 K": [12, 12, 18, null]}}, "undoped_seebeck_coefficient_microvolt_per_K": {"300 K": -96, "600 K": -83, "900 K": -51}, "undoped_seebeck_coefficient_with_scattering_by_density_of_states_microvolt_per_K": {"300 K": 56, "600 K": 28, "900 K": 47}, "undoped_seebeck_coefficient_by_axis_microvolt_per_K": {"a": {"300 K": -85, "600 K": -69, "900 K": -26}, "b": {"300 K": 31, "600 K": -190, "900 K": -221}, "c": {"300 K": -128, "600 K": -109, "900 K": -93}}, "undoped_conductivity_over_relaxation_time_1e18_per_ohm_m_s": {"300 K": 0.68, "600 K": 4.3, "900 K": 12}, "undoped_conductivity_over_relaxation_time_by_axis_1e18_per_ohm_m_s": {"a": {"300 K": 1.4, "600 K": 8.6, "900 K": 22}, "b": {"300 K": 0.019, "600 K": 0.11, "900 K": 0.3}, "c": {"300 K": 0.58, "600 K": 4.2, "900 K": 12}}, "undoped_carriers_of_each_sign_per_cm3": {"300 K": 1.1e+18, "600 K": 1e+19, "900 K": 3.4e+19}, "fermi_level_below_the_valence_band_top_eV": {"300 K": [0.0, 0.06, 0.19, null], "600 K": [0.0, 0.03, 0.17, null], "900 K": [0.03, 0.04, 0.14, null]}, "conductivity_mass_in_electron_masses": {"300 K": [0.11, 0.14, 0.18, null], "600 K": [0.16, 0.16, 0.17, null], "900 K": [0.17, 0.17, 0.18, null]}, "seebeck_mass_in_electron_masses": {"300 K": [0.24, 0.32, 0.63, null], "600 K": [0.48, 0.5, 0.64, null], "900 K": [0.59, 0.6, 0.63, null]}, "highest_power_factor_over_relaxation_time_1e10_W_per_m_K2_s": {"300 K": 14, "600 K": 38, "900 K": 56}, "doping_at_that_power_factor_per_cm3": {"300 K": 3e+20, "600 K": 2e+20, "900 K": 3e+20}, "seebeck_coefficient_at_that_power_factor_microvolt_per_K": {"300 K": 58, "600 K": 110, "900 K": 117}, "with_a_coefficient_of_at_least_100_microvolt_per_K": {"highest_power_factor_over_relaxation_time_1e10_W_per_m_K2_s": {"300 K": 9.9}, "doping_at_that_power_factor_per_cm3": {"300 K": 6e+19}, "seebeck_coefficient_at_that_power_factor_microvolt_per_K": {"300 K": 100}}, "gap_of_these_bands_eV": 0.07}, "ground_state": {"method": "r²SCAN+rVV10", "program": "dft", "energy_above_hull_meV_per_atom": 0, "magnetic_order": "none"}, "notes_on_the_results": {"notes": ["The bands are r²SCAN's, corrected by a fit to HSE06's own levels at 48 k-points. Near the edges the fit misses a point that is left out of it by about 14 meV, on average.", "The bands have a gap of 0.07 eV, against next to no gap or overlap in r²SCAN with spin–orbit coupling. A narrow gap or an overlap can change much with the method, and these results with it.", "Within 0.3 eV of their top, the valence bands have maxima at Γ (one valley).", "If the real crystal has a gap, even HSE06 may leave it too narrow or closed, since the structure was relaxed without one, which can move the bonds that set it.", "The undoped crystal's own electrons and holes change the coefficient by 10 μV/K or more up to 10¹⁸ per cm³ at 300 K, up to 10¹⁹ at 600 K and up to 10²⁰ at 900 K, and the second set's often at heavier doping and lower temperature too. Those values, of which some even have their sign reversed, hang on the gap, and on giving electrons and holes the same relaxation time.", "The undoped values hang on the gap, and the coefficient above all on the assumption that electrons and holes have the same relaxation time. At 300, 600 and 900 K the two sets disagree even in its sign, so the bands alone don't settle it.", "A null Seebeck coefficient at one doping is where the Fermi level would lie over 0.5 eV beyond the gap, which wasn't calculated.", "The values without an axis are for grains of all orientations side by side. It can conduct under 5% as well along b as it does at best, so the coefficient there is of little use, and a few carriers of the other sign can set it.", "The highest power factor is sought among the dopings of 10¹⁷ to 10²¹ per cm³ that give the coefficient the carriers' own sign, and leave the Fermi level within 0.5 eV of the gap. At 300 K its coefficient is under 100 μV/K in size, so the carriers' own conduction of heat would leave a poor thermoelectric.", "The remaining notes are on the crystal's structure and ground state.", "The ground state's bands, in r²SCAN+rVV10, touch or overlap only slightly, and that functional can close a real gap."]}, "run_times": {"this_property": ["r²SCAN single point, 2 runs (12 atoms): 10 s (24 k-points) and 19 s (96 k-points) on 4 vCPUs (AMD EPYC).", "r²SCAN single point with band energies, 3 runs (12 atoms, 80 k-points): from 9 s (bands at 48 k-points) to 13 s (bands at 85 k-points) on 16 vCPUs (AMD EPYC), summing to 32 s.", "r²SCAN+SOC single point with band energies, 14 runs (12 atoms, 81 k-points): from 18 s (bands at 6 k-points) to 62 s (bands at 64 k-points) on 16 vCPUs (AMD EPYC), summing to 12 min.", "Gaussian-process model of a hybrid's correction to the bands, 4 runs: 3 s each on 4 vCPUs (AMD EPYC), summing to 12 s.", "HSE06+SOC single point with band energies, 6 runs (12 atoms, 12 k-points, light settings): from 94 s (bands at 6 k-points) to 2.4 min (bands at 9 k-points) on 32 vCPUs (AMD EPYC), summing to 11 min.", "BoltzTraP2, band interpolation and Boltzmann transport (12 atoms, 10 bands, 632 irreducible k-points): 11 s on 4 vCPUs (AMD EPYC).", "BoltzTraP2, band interpolation and search for valleys (12 atoms, 10 bands, 632 irreducible k-points): 9 s on 4 vCPUs (AMD EPYC).", "Together these used 9.2 vCPU-hours."]}}